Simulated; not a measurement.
{"formula": "Sr2ZnSn2OS6", "space_group": "P-42_1m", "property": "relaxed structure and ground state", "method": {"name": "r²SCAN", "program": "ABINIT 10.8.3", "in_general": "The crystal is relaxed with density functional theory in ABINIT, a plane-wave PAW code, using r²SCAN, a meta-GGA functional, with spin. DFT starts from a learned potential's guess (PET-MAD or PET-OMat) where that lies near the starting structure, and from the starting structure too where the guess goes far. A few collinear magnetic orders are tried wherever a moment survives, and the relaxation keeps the starting symmetry unless such an order lowers it. All this is at 0 K, for perfectly ordered crystals, without zero-point energy, spin–orbit coupling, a Hubbard U or long-range dispersion forces. ABINIT's PAW files are the JTH set, which was made with PBE.", "caveats": ["With this program's PAW files, the formation energies of some oxides, nitrides and fluorides lay 0.04 to 0.07 eV per atom from another program's in tests."]}, "values": {"volume_Å3_per_atom": 24.98, "density_g_per_cm3": 3.8, "formation_energy_eV_per_atom": -1.418, "band_gap_eV": 2.45, "least_direct_gap_eV": 2.49, "magnetic_order": "none"}, "structure": {"cell": {"a": 9.703, "c": 6.368}, "sites": [["Sr", "4e", 0.1569, 0.6569, 0.4908], ["Zn", "2a", 0, 0, 0], ["Sn", "4e", 0.367, 0.867, 0.931], ["O", "2c", 0, 0.5, 0.2094], ["S", "4e", 0.3663, 0.8663, 0.2979], ["S", "8f", 0.063, 0.1636, 0.2489]], "relaxed_in": "r²SCAN", "starting_structure": "a measured one from the Crystallography Open Database", "before_relaxation": {"space_group": "P-42_1m", "cell": {"a": 9.664, "c": 6.33}, "sites": [["Sr", "4e", 0.1571, 0.6571, 0.4916], ["Zn", "2a", 0, 0, 0], ["Sn", "4e", 0.3664, 0.8664, 0.9294], ["O", "2c", 0, 0.5, 0.2106], ["S", "4e", 0.366, 0.866, 0.296], ["S", "8f", 0.0637, 0.1642, 0.2521]]}}, "measured": ["The calculation began from the structure of COD 1566786 (Cheng et al., Chemical Science, 2022, doi:10.1039/D2SC00099G)."], "notes_on_the_results": {"notes": ["Relaxed Sr₂ZnSn₂OS₆: space group P-42_1m, 24 atoms in the primitive cell, 24.98 Å³ per atom, 3.80 g/cm³", "Neighbours: Sr has 1 O at 2.80 Å and 7 S at 3.12 to 3.18 Å. Zn has 4 S at 2.33 Å [ZnS₄ tetrahedron, angles 94 to 118°]. Sn has 1 O at 2.03 Å and 3 S (1 at 2.34 and 2 at 2.38 Å) [SnOS₃ tetrahedron, angles 98 to 119°]. O has 2 Sn at 2.03 Å (128° apart) and 2 Sr at 2.80 Å. S1 has 1 Sn at 2.34 Å and 3 Sr (1 at 3.12 and 2 at 3.13 Å). S2 has 1 Zn at 2.33 Å, 1 Sn at 2.38 Å (Zn–S–Sn 108°) and 2 Sr at 3.16 and 3.18 Å. The shortest Sn–Sn distance is 3.65 Å, Zn–Sn 3.81 Å and Sr–Sn 3.90 Å.", "Formation energy: −1.418 eV per atom, from fcc Sr (space group Fm-3m, ferromagnetic in r²SCAN, unlike the real metal; the moments lower it by about 8 meV per atom), hcp Zn (space group P6_3/mmc), grey Sn (space group Fd-3m), O₂ molecules and orthorhombic S₈ (space group Fddd).", "Magnetism: no moments survive from a start with parallel spins.", "Band gap (r²SCAN): 2.45 eV, indirect, from M to Γ. The least direct gap is 2.49 eV, at Γ."]}, "run_times": {"this_calculation": ["The learned potential PET-MAD, first guess at the structure, which DFT may not use (24 atoms): 14 s on 4 vCPUs (AMD EPYC).", "ABINIT, r²SCAN single point, 2 runs (24 atoms): 7.2 min (45 k-points) and 7.5 min (8 k-points, spin-polarised, light settings) on 16 vCPUs (Intel Xeon).", "The learned potential PET-OMat, finite-difference Hessian to precondition DFT's relaxation (24 atoms): 13 s on 4 vCPUs (AMD EPYC).", "ABINIT, r²SCAN relaxation (24 atoms, 8 k-points, 3 steps): 19 min on 16 vCPUs (Intel Xeon).", "ABINIT, r²SCAN single point with band energies (24 atoms, 16 k-points, bands at 50 k-points): 16 min on 16 vCPUs (Intel Xeon).", "Together these used 13 vCPU-hours."]}}